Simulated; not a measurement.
{"formula": "CuP2", "space_group": "P2_1/c", "property": "the gap and the moments in HISS, a hybrid with two range separations", "method": {"name": "a middle-range hybrid, starting from the crystal as relaxed in r²SCAN", "program": "dft", "run_in": "HISS", "in_general": "HISS has exact exchange only at middle range (Lucero et al., 2012). Spin–orbit coupling and zero-point motion are left out. Allowing for those, in our tests it usually beat HSE06 in main-group semiconductors above 1.5 eV (tetrahedral ones mostly within 0.3), copper and silver halides, and wide-gap ionic crystals, though there it stays too narrow. Narrower gaps were too wide, and transition-metal oxides' by up to 3 eV. The DFT code gives the levels and the moments, and our own scripts find the band edges among them.", "caveats": ["The authors of HISS fitted its three parameters partly to the band gaps of a small set of solids, and this crystal may have been among them."]}, "notes": ["The DFT code calculated the crystal as relaxed in r²SCAN, with no atom moved, in HISS, which has exact exchange only at middle range, on PBE: at most 36%, where two electrons are 0.8 Å apart, and none where they meet or are far apart."], "structure": {"cell": {"a": 5.769, "b": 4.793, "c": 7.506, "beta": 112.53}, "sites": [["Cu", "4e", 0.1459, 0.0398, 0.42], ["P", "4e", 0.2448, 0.7202, 0.6996], ["P", "4e", 0.4072, 0.1164, 0.0807]], "relaxed_in": "r²SCAN", "starting_structure": "a measured one from the Crystallography Open Database"}, "values": {"band_gap_by_HISS_in_eV": 1.86, "excess_of_the_least_direct_gap_over_the_band_gap_by_HISS_in_eV": 0.05}, "notes_on_the_results": {"notes": ["Band gap (HISS): 1.86 eV, indirect, from a point near k = (0, 0.36, 0) to a point near k = (0, 0, 0.19). The least direct gap is 1.91 eV, at a point near k = (0, 0, 0.19). r²SCAN's own gap is 1.00 eV, from a point near k = (0.02, 0, −0.23) to a point near k = (0.07, 0, 0.19), and its least direct gap is 1.02 eV. Here k is in the reciprocal axes of the conventional cell."]}, "run_times": {"this_calculation": ["HISS single point with band energies (12 atoms, 80 k-points, bands at 10 k-points): 2.4 min on 16 vCPUs (AMD EPYC)."]}}